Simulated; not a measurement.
{"formula": "Li2FeF5", "space_group": "Cmcm", "property": "effective masses", "method": {"name": "r²SCAN+U without spin–orbit coupling or phonons, as the bare bands' conductivity masses, averaged over each edge's carriers at 300 K", "program": "The DFT code and BoltzTraP2 26.3.1"}, "notes": ["A carrier's mass is the harmonic mean over directions.", "The distance to the next band is the least at one k-point, among the states within 0.1 eV of the edge.", "The masses are averaged over magnetic domains.", "The moments are held in their order, which a real crystal may have lost at 300 K. Another order, even of nearly the same energy, can halve or double a heavy mass.", "Values are capped at 50 mₑ. A heavier mass is only rough, and the interpolation's noise can make it far too light.", "These masses can depend strongly on the U, and with the same U two codes differed by a quarter in one of our tests. Real carriers in such a crystal may hop as small polarons, which are left out.", "The remaining notes are on the crystal's structure and ground state.", "In our tests on five chlorides and bromides, the gap in r²SCAN with a U was up to 1.5 eV too narrow. We have tested no fluoride, whose gap may be several eV too narrow.", "r²SCAN+U can choose the wrong magnetic order, or give one to a crystal that really has none."], "caution": "Some of these results are doubtful; see the notes after them.", "values": {"electron_mass_mₑ": "over 50", "electron_masses_by_direction_mₑ": {"along a": "over 50", "along b": "over 50", "along c": "over 50"}, "electron_density_of_states_mass_mₑ": "over 50", "distance_to_the_next_conduction_band_of_its_spin_eV": 0.0, "hole_mass_mₑ": 16, "hole_masses_by_direction_mₑ": {"along c": 10, "along b": 13, "along a": "over 50"}, "hole_density_of_states_mass_mₑ": 12, "effective_density_of_valence_states_at_300_K_per_cm3": 1.1e+21, "distance_to_the_next_valence_band_of_its_spin_eV": 0.0}, "structure": {"cell": {"a": 3.822, "b": 9.754, "c": 9.962}, "sites": [["Li", "8f", 0, 0.1339, 0.0543], ["Fe", "4c", 0, 0.812, 0.25], ["F", "4c", 0, 0.2742, 0.25], ["F", "8f", 0, 0.0474, 0.6192], ["F", "8f", 0, 0.3097, 0.5929]], "relaxed_in": "r²SCAN+U (U = 2.5 eV on Fe)", "starting_structure": "a calculated one from the Alexandria database"}, "ground_state": {"method": "r²SCAN+U", "program": "dft", "energy_above_hull_meV_per_atom": 29, "magnetic_order": "antiferromagnetic"}, "notes_on_the_results": {"notes": ["Electrons: 130 mₑ along a, 440 along b and 1700 along c, with a harmonic mean of 290. Their density-of-states mass, with all bands and valleys, is 62 mₑ. Two bands of one spin meet at the edge, to within 5 meV.", "Holes: 10.3 mₑ along c, 13.0 along b and 70 along a, with a harmonic mean of 16.0. Their density-of-states mass, with all bands and valleys, is 12.4 mₑ. At the edge's own wavevector, the next band of its spin lies 0.07 eV lower. Among the states within 0.1 eV of the edge, that vertical distance falls to zero.", "The magnetic cell is twice as large as the crystal's primitive cell. That folds the bands, so the next band can be the same one, brought from another wavevector.", "The interpolation failed our checks on a uniform k-mesh of 144 points, so these masses are from one of 384, with any finer points near the band edges.", "A check of the slopes at some points suggests that the interpolation makes the electrons about 10% too heavy.", "The remaining notes are on the crystal's structure and ground state.", "Another structure of this formula, one from the Materials Project in space group C2/c, lies 22 meV per atom below the crystal."], "on_the_method": {"known_error": "We have no test on magnets or on bands as narrow as its electrons' and holes', whose masses depend strongly on the functional and the U, and whose real carriers often hop as small polarons."}}, "run_times": {"this_property": ["r²SCAN+U single point with band energies, 11 runs (32 atoms, 108 k-points, spin-polarised): from 13 s (bands at 21 k-points) to 2.9 min (bands at 320 k-points) on 16 vCPUs, summing to 20 min.", "BoltzTraP2, band interpolation and Boltzmann transport, 2 runs (32 atoms, 16 bands): 8 s (241 irreducible k-points) and 15 s (689 irreducible k-points) on 4 vCPUs (AMD EPYC).", "Together these used 5.3 vCPU-hours."]}}